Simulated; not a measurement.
{"formula": "Bi2Se2ICl", "space_group": "P3m1", "property": "relaxed structure and formation energy", "method": {"name": "r²SCAN+rVV10", "program": "dft", "known_error": "On layered crystals in our tests, it missed measured formation enthalpies by 0.08 eV per atom and volumes by 1.9% on average. Its competing phases and elements may have used any of our builds. Put on one zero, their energies agreed within 0.13 meV per atom in nine of ten, but about one magnetic run in fifty ended in another state."}, "notes": ["The values with spin–orbit coupling rest on a further run, with no atom moved. All the others leave it out. In our tests on four compounds of Pb, formation energies lay 0.12 eV per atom below measured enthalpies on average without the coupling, and 0.03 below with it.", "The hull is built from a list of measured and predicted phases of these elements, in the same method. Most of those were relaxed by a learned potential and then loosely by DFT, which in a few left the potential's cell as it was.", "Without spin–orbit coupling, which lowers free atoms of Tl, Pb, Bi and Po, the cohesive energy is too high.", "A label such as Bi1 counts that element's sites, in the structure's order.", "Our list of phases has no other structure of this formula, so none was compared.", "Its two gaps alone don't show whether spin–orbit coupling has inverted the bands.", "Without spin–orbit coupling, the gap in r²SCAN+rVV10 of a compound of Pb, Bi or Po can be far wider than the real one, as it is in PbTe and Bi₂Te₃.", "With spin–orbit coupling a gap in r²SCAN+rVV10 is usually too narrow, unless the bands are inverted, so it needn't be nearer the real one than the gap without."], "structure": {"cell": {"a": 4.159, "c": 12.87}, "sites": [["Bi", "1a", 0, 0, 0], ["Bi", "1b", "1/3", "2/3", 0.4663], ["Se", "1a", 0, 0, 0.3485], ["Se", "1b", "1/3", "2/3", 0.8809], ["I", "1c", "2/3", "1/3", 0.6357], ["Cl", "1c", "2/3", "1/3", 0.131]], "relaxed_in": "r²SCAN+rVV10", "before_relaxation": {"source": "a calculated one from the Open Quantum Materials Database", "space_group": "P3m1", "cell": {"a": 4.205, "c": 13.638}, "sites": [["Bi", "1a", 0, 0, 0], ["Bi", "1b", "1/3", "2/3", 0.4842], ["Se", "1a", 0, 0, 0.372], ["Se", "1b", "1/3", "2/3", 0.8866], ["I", "1c", "2/3", "1/3", 0.6441], ["Cl", "1c", "2/3", "1/3", 0.1237]]}}, "values": {"formation_energy_eV_per_atom": -0.637, "energy_above_hull_meV_per_atom": 19, "cohesive_energy_eV_per_atom": 2.85, "band_gap_eV": 1.27, "gap_is_direct": false, "least_direct_gap_eV": 1.38, "density_g_per_cm3": 6.36, "volume_Å3_per_atom": 32.12, "magnetic_order": "none", "formation_energy_with_spin_orbit_eV_per_atom": -0.542, "band_gap_with_spin_orbit_eV": 0.58, "least_direct_gap_with_spin_orbit_eV": 0.64, "dimensions_of_bonding": 2, "is_polar": true, "nearest_neighbours_Å": {"Bi–Se": 2.84, "Bi–Cl": 2.93, "Bi–I": 3.24}, "neighbours": {"Bi1": "3 Se at 2.85 Å and 3 Cl at 2.93 Å", "Bi2": "3 Se at 2.84 Å and 3 I at 3.24 Å [BiSe₃I₃ octahedron, angles 80 to 94°]", "Se1": "3 Bi at 2.84 Å", "Se2": "3 Bi at 2.85 Å", "I": "3 Bi at 3.24 Å", "Cl": "3 Bi at 2.93 Å"}, "lowest_mixture_of_other_formulas": [{"formula": "BiSeCl", "space_group": "Pnma", "share_of_atoms": 0.5, "formation_energy_eV_per_atom": -0.82, "structure_is_from": "the Materials Project"}, {"formula": "BiSeI", "space_group": "Pnma", "share_of_atoms": 0.5, "formation_energy_eV_per_atom": -0.492, "structure_is_from": "the Materials Project"}], "energy_above_that_mixture_meV_per_atom": 19}, "notes_on_the_results": {"notes": ["DFT reaches this structure both by itself and after a learned potential has taken the relaxation's first steps. No distortion of lower symmetry was looked for, except any that an order of spins or orbitals brings, so the crystal may be unstable against one.", "Through its 3 Se and 3 Cl, Bi1 shares edges with 6 Bi. Through its 3 Se and 3 I, Bi2 shares edges with 6 Bi.", "The strongest bonds, judged by their lengths, form layers, and the shortest contact between those is Se–Cl at 3.69 Å.", "The formation energy is relative to rhombohedral Bi, trigonal Se, solid I₂ and Cl₂ molecules.", "No moments survive from a start with parallel spins.", "The band gap is indirect, from a point near k = (0.13, 0, 0.17) to Γ. At their nearest, the two edges' k-points lie 0.23 Å⁻¹ apart. The least direct gap lies at Γ. Here k is in the reciprocal axes of the conventional cell."]}, "run_times": {"relaxation_and_ground_state": ["The learned potential PET-MAD, first guess at the structure, which DFT may not use (6 atoms): 13 s on 4 vCPUs (AMD EPYC).", "r²SCAN+rVV10 single point, 3 runs (6 atoms): from 7 s to 18 s (both of those: 72 k-points, spin-polarised) on 4 vCPUs, summing to 33 s.", "r²SCAN+rVV10 relaxation, 3 runs (6 atoms): from 8 s (36 k-points, 2 steps) to 23 s (72 k-points, 7 steps) on 4 vCPUs (Intel Xeon), summing to 46 s.", "r²SCAN+rVV10 relaxation (6 atoms, 225 k-points, 5 steps): 10 s on 16 vCPUs (Intel Xeon).", "r²SCAN+rVV10 single point with band energies, 3 runs (6 atoms, 72 k-points): from 5 s (bands at 19 k-points) to 20 s (bands at 58 k-points) on 4 vCPUs, summing to 40 s.", "r²SCAN+rVV10+SOC single point with band energies (6 atoms, 36 k-points, bands at 7 k-points): 19 s on 4 vCPUs (Intel Xeon).", "r²SCAN+rVV10+SOC single point with band energies (6 atoms, 36 k-points, with a search for the band edges over many further k-points): 8 s on 16 vCPUs (AMD EPYC).", "Together these used 15 vCPU-minutes."]}}